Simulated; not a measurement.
{"material": "amorphous SiO₂/largely crystalline HfO₂ with an oxide layer of 75% Nd and 25% Mo", "family": "dipole layers between amorphous silica and largely crystalline hafnia", "design": {"dopant": "Nd", "codopant": "Mo", "share": 25}, "added_cations_1e14_per_cm2": {"Mo": 1.81, "Nd": 5.44}, "method": "Learned potentials made this structure. NEP89 quenched the two films, and PET-MAD relaxed them, and then, with every mass set to 25 u, melted the middle of the stack at 5000 K, held it at 3200 K for 4.5 ps, cooled it to 1400 K in 9 ps and then to 100 K, and relaxed it. r²SCAN in our DFT code at 500 eV (PAW, Γ point, dipole correction) then relaxed it for up to 12 steps, towards 0.12 eV/Å. Atoms tagged 0 stayed where the potentials put them, and those tagged 2 moved as one body. The undoped stacks' and crystalline oxides' values were calculated beforehand in our DFT code, with the same PAW files. A threshold shift is the vacuum step of a blank, which is the same stack with a layer of HfO₂, less this stack's. The learned potential is poor for open 4f shells, so it melted La in place of Nd, and only the DFT relaxation tells the two apart. There Nd is trivalent, with its 4f electrons held in the core, so their levels are left out of the gap.", "check_against_measurements": "This method missed its check: for six elements, differences between mean shifts were 0.32 V off, where 0.25 was allowed and predicting no change gives 0.44. That supports a large change's direction, and not its size. The other quantities are unchecked. No measured shift was compared for Mo. No measured shift was compared for Nd.", "limits": "There is no silicon channel, gate metal or fixed charge, and the layer was put at the interface by hand. The potentials have no explicit long-range electrostatics. PET-MAD's energies favour large dipoles more than r²SCAN's do, so it probably exaggerates differences between layers. The slab's free faces can set its gap. The melt's height is fixed by an assumed volume for each oxide, which the added thickness mostly repeats.", "note": "This is one small glass. Its step scatters from glass to glass by 0.6 to 1.2 V, depending on the layer, so only the mean of many is a prediction. A state's shares are as our DFT code divides it among the atoms, and another division would give other shares.", "caution": "Some of these results are doubtful; see the notes after them.", "zero_of_the_shifts": "The blank only adds HfO₂ to HfO₂, which should shift nothing, yet its vacuum step lies 0.26 ± 0.05 V from that of the stack with no layer, for an unknown cause. So the zero of these shifts is unsure by about that much, and those from the blank were mostly more negative than the measured ones.", "threshold_shift_of_all_cells_V": {"mean": -0.444, "standard_error": 0.076, "cells": 126, "mean_from_the_stack_with_no_layer": -0.181}, "r2SCAN": {"vacuum_step_hafnia_less_silica_eV": -0.934, "slab_gap_eV": 2.111, "highest_filled_state_shares": {"O": 0.95, "Si": 0.04, "Hf": 0.0, "Nd": 0.01, "Mo": 0.0}, "lowest_empty_state_shares": {"O": 0.38, "Si": 0.0, "Hf": 0.02, "Nd": 0.03, "Mo": 0.57}, "threshold_shift_V": -0.567, "largest_force_left_eV_per_angstrom": 0.115, "dopants": {"Mo": {"effective_coordination_number": 4.89, "oxygen_bond_angstrom": 1.855, "share_of_its_oxygens_on_Si": 0.1, "share_of_its_oxygens_on_Hf": 0.8}, "Nd": {"effective_coordination_number": 5.55, "oxygen_bond_angstrom": 2.411, "share_of_its_oxygens_on_Si": 0.54, "share_of_its_oxygens_on_Hf": 0.43}}, "Si_O_Si_bridges": 42, "oxygens_on_one_Si": 12, "O_O_bonds": 0}, "structure_from_the_learned_potentials": {"cell_angstrom": [10.5, 10.5, 30.0], "elements": "O Si O O O O Si O O O Si O O O Si O O Si O Si O Si O O O Si O Si Si O Si Si O O O O Si O O O O O Si O O O O O Si Si Si Si O O O O O O O O Si O O Si Si Si O O Si O Si O O Hf O Hf Hf Hf Hf O Hf O Hf Hf O O Hf O Hf O Hf O Hf O O Hf O O O Hf O Hf O O O O O O O O O O Hf O O O O O O O O O O O Hf Hf Hf O Hf O O Hf O O O O Hf O Hf O Hf O O O O O O Nd Nd O O O O Nd O O Nd Mo O Nd O Mo O O O Nd O", "tags": "01010000100110100100010101110100001000111101111011010101101111101001001111221122122112121211222211111221222112212122211112221221111212111222212111111111111111111111111", "positions_angstrom": [[2.121, 7.28, 5.308], [6.559, 8.825, 10.002], [10.264, 1.556, 8.043], [8.704, 4.364, 12.662], [2.691, 8.242, 7.797], [8.355, 8.876, 6.862], [4.831, 10.38, 6.191], [0.05, 10.174, 6.082], [9.812, 8.688, 16.026], [6.27, 8.581, 8.43], [0.687, 0.964, 6.819], [3.923, 10.408, 12.479], [0.942, 2.017, 10.064], [10.127, 7.461, 5.679], [0.339, 9.378, 12.983], [0.096, 8.623, 8.095], [5.405, 4.219, 6.458], [5.452, 5.928, 10.266], [1.073, 3.748, 7.648], [0.381, 2.865, 8.802], [3.674, 9.359, 5.613], [0.408, 5.604, 10.499], [3.021, 3.514, 5.784], [8.034, 8.45, 10.514], [0.8, 4.905, 5.324], [6.387, 1.254, 11.409], [5.208, 0.26, 14.981], [5.27, 10.14, 13.468], [0.868, 6.426, 5.891], [7.33, 2.562, 11.404], [1.425, 3.586, 6.072], [3.498, 0.993, 8.414], [4.831, 1.484, 5.717], [4.603, 10.494, 7.784], [6.343, 10.453, 10.352], [6.742, 6.724, 6.7], [9.913, 8.779, 6.632], [4.023, 2.496, 8.016], [3.26, 0.603, 9.961], [4.104, 5.606, 11.056], [9.793, 10.207, 13.977], [9.173, 2.96, 14.912], [6.857, 8.356, 6.944], [5.211, 8.562, 13.36], [10.02, 8.238, 12.245], [10.443, 4.244, 9.654], [6.772, 5.111, 10.78], [1.055, 6.288, 7.51], [7.17, 4.133, 12.058], [9.811, 3.549, 13.506], [1.317, 7.613, 8.4], [8.748, 7.449, 11.616], [0.813, 2.128, 5.669], [9.459, 6.271, 10.768], [2.126, 0.716, 7.562], [4.915, 2.013, 11.319], [2.354, 1.971, 12.094], [6.137, 9.443, 5.948], [10.196, 2.218, 12.528], [1.314, 6.972, 9.883], [3.593, 1.116, 11.46], [1.381, 5.264, 11.713], [5.052, 2.94, 16.807], [5.452, 5.758, 7.071], [8.822, 9.657, 15.194], [3.242, 7.932, 6.28], [4.287, 6.706, 6.464], [5.538, 7.627, 10.573], [4.372, 2.923, 6.473], [5.309, 5.519, 8.678], [0.814, 1.572, 11.585], [7.733, 7.036, 12.767], [4.252, 4.565, 21.059], [6.318, 10.0, 16.586], [2.564, 3.308, 22.671], [4.314, 4.722, 23.157], [3.684, 4.378, 17.499], [6.074, 4.964, 20.355], [4.314, 9.969, 23.17], [6.068, 5.834, 22.877], [9.048, 7.671, 17.587], [9.563, 3.304, 22.675], [0.814, 4.719, 23.157], [2.51, 8.784, 20.222], [1.891, 9.822, 18.595], [2.564, 0.582, 22.874], [9.558, 3.247, 20.539], [4.313, 8.595, 24.642], [0.28, 0.576, 19.038], [7.81, 3.346, 24.63], [2.499, 3.472, 20.52], [7.938, 4.513, 21.044], [9.565, 2.053, 24.259], [2.563, 8.556, 22.687], [4.31, 3.35, 24.628], [0.815, 9.968, 23.17], [0.704, 9.871, 20.952], [0.364, 6.768, 17.474], [3.833, 6.129, 16.678], [0.467, 5.784, 19.187], [9.142, 6.863, 19.522], [7.816, 4.72, 23.16], [0.814, 6.154, 24.688], [0.755, 4.559, 21.016], [4.314, 0.911, 24.687], [6.061, 3.31, 22.673], [6.062, 8.557, 22.687], [9.572, 9.348, 18.773], [6.51, 8.963, 18.404], [0.815, 0.91, 24.689], [0.817, 3.348, 24.628], [7.329, 6.757, 17.004], [2.564, 7.301, 24.266], [0.821, 3.885, 14.013], [7.82, 6.154, 24.691], [9.564, 0.577, 22.879], [6.066, 0.582, 22.877], [2.564, 2.942, 16.388], [9.054, 1.635, 19.573], [5.292, 5.14, 18.5], [1.055, 2.113, 20.2], [9.565, 5.832, 22.873], [9.562, 8.553, 22.686], [4.314, 6.155, 24.686], [6.082, 8.969, 20.444], [7.813, 9.967, 23.172], [6.064, 2.058, 24.258], [6.848, 1.191, 17.712], [5.431, 7.118, 17.896], [7.9, 9.471, 21.051], [1.054, 7.352, 20.379], [2.565, 2.058, 24.256], [3.666, 7.867, 18.827], [2.563, 5.834, 22.872], [6.093, 6.977, 20.058], [3.808, 2.625, 19.148], [9.681, 8.469, 20.61], [7.814, 0.908, 24.692], [9.566, 7.3, 24.266], [0.814, 8.595, 24.642], [6.066, 7.303, 24.268], [5.748, 0.63, 20.071], [7.809, 8.594, 24.644], [0.098, 1.537, 17.309], [6.08, 4.431, 13.198], [2.628, 0.371, 15.747], [4.219, 9.509, 21.049], [3.193, 4.359, 12.901], [3.214, 7.717, 12.153], [3.746, 6.362, 13.755], [1.644, 8.824, 13.716], [6.508, 0.47, 12.824], [7.382, 8.908, 15.061], [6.195, 6.7, 14.344], [3.994, 2.343, 14.245], [0.759, 10.472, 11.813], [8.516, 2.661, 17.227], [3.892, 1.705, 15.861], [8.298, 0.418, 16.051], [0.724, 1.688, 15.156], [9.709, 4.229, 18.8], [5.472, 1.76, 18.81], [2.241, 4.74, 18.888], [4.961, 8.42, 16.36], [6.52, 3.15, 19.284], [2.587, 8.439, 16.616], [4.569, 0.56, 17.441]]}, "structure_after_r2SCAN": {"cell_angstrom": [10.5, 10.5, 30.0], "elements": "O Si O O O O Si O O O Si O O O Si O O Si O Si O Si O O O Si O Si Si O Si Si O O O O Si O O O O O Si O O O O O Si Si Si Si O O O O O O O O Si O O Si Si Si O O Si O Si O O Hf O Hf Hf Hf Hf O Hf O Hf Hf O O Hf O Hf O Hf O Hf O O Hf O O O Hf O Hf O O O O O O O O O O Hf O O O O O O O O O O O Hf Hf Hf O Hf O O Hf O O O O Hf O Hf O Hf O O O O O O Nd Nd O O O O Nd O O Nd Mo O Nd O Mo O O O Nd O", "tags": "01010000100110100100010101110100001000111101111011010101101111101001001111221122122112121211222211111221222112212122211112221221111212111222212111111111111111111111111", "positions_angstrom": [[2.121, 7.28, 5.308], [6.511, 8.712, 10.011], [10.264, 1.556, 8.043], [8.706, 4.134, 12.678], [2.691, 8.242, 7.797], [8.355, 8.876, 6.862], [4.831, 10.38, 6.191], [0.05, 10.174, 6.082], [9.864, 8.24, 15.946], [6.27, 8.581, 8.43], [0.687, 0.964, 6.819], [3.928, 10.156, 12.386], [0.913, 1.978, 10.075], [10.127, 7.461, 5.679], [0.348, 9.166, 12.894], [0.096, 8.623, 8.095], [5.405, 4.219, 6.458], [5.471, 5.788, 10.274], [1.073, 3.748, 7.648], [0.381, 2.865, 8.802], [3.674, 9.359, 5.613], [0.46, 5.581, 10.523], [3.021, 3.514, 5.784], [7.968, 8.3, 10.531], [0.8, 4.905, 5.324], [6.351, 1.11, 11.422], [5.208, -0.114, 14.902], [5.274, 9.857, 13.355], [0.868, 6.426, 5.891], [7.304, 2.402, 11.387], [1.425, 3.586, 6.072], [3.498, 0.993, 8.414], [4.831, 1.484, 5.717], [4.603, 10.494, 7.784], [6.286, 10.335, 10.349], [6.742, 6.724, 6.7], [9.913, 8.779, 6.632], [4.023, 2.496, 8.016], [3.233, 0.55, 9.938], [4.143, 5.391, 11.066], [9.957, 9.981, 14.058], [9.227, 2.678, 14.921], [6.857, 8.356, 6.944], [5.236, 8.287, 13.224], [9.821, 8.094, 12.357], [10.5, 4.224, 9.676], [6.779, 4.925, 10.747], [1.055, 6.288, 7.51], [7.17, 3.97, 12.051], [9.809, 3.291, 13.503], [1.317, 7.613, 8.4], [8.65, 7.265, 11.62], [0.813, 2.128, 5.669], [9.487, 6.182, 10.759], [2.126, 0.716, 7.562], [4.87, 1.868, 11.394], [2.292, 1.718, 12.125], [6.137, 9.443, 5.948], [10.143, 1.949, 12.524], [1.336, 6.976, 9.891], [3.566, 0.933, 11.471], [1.482, 5.273, 11.712], [4.993, 2.447, 16.736], [5.452, 5.758, 7.071], [8.91, 9.269, 15.155], [3.242, 7.932, 6.28], [4.287, 6.706, 6.464], [5.488, 7.488, 10.537], [4.372, 2.923, 6.473], [5.309, 5.519, 8.678], [0.765, 1.37, 11.541], [7.619, 6.698, 12.668], [4.18, 3.958, 20.921], [6.331, 9.538, 16.486], [2.484, 2.638, 22.537], [4.234, 4.052, 23.023], [3.618, 3.916, 17.399], [6.006, 4.417, 20.247], [4.234, 9.299, 23.036], [5.988, 5.164, 22.743], [9.017, 7.116, 17.403], [9.483, 2.634, 22.541], [0.734, 4.05, 23.023], [2.433, 8.202, 20.078], [1.837, 9.265, 18.44], [2.484, -0.088, 22.74], [9.481, 2.623, 20.411], [4.233, 7.926, 24.508], [0.219, 0.012, 18.861], [7.73, 2.677, 24.496], [2.411, 2.892, 20.385], [7.864, 3.903, 20.918], [9.485, 1.384, 24.125], [2.483, 7.886, 22.553], [4.231, 2.68, 24.494], [0.735, 9.298, 23.036], [0.64, 9.263, 20.808], [0.225, 6.098, 17.291], [3.787, 5.658, 16.581], [0.352, 5.186, 19.035], [9.05, 6.301, 19.346], [7.736, 4.05, 23.026], [0.734, 5.484, 24.554], [0.65, 3.952, 20.88], [4.235, 0.241, 24.553], [5.981, 2.64, 22.539], [5.982, 7.887, 22.553], [9.524, 8.773, 18.633], [6.463, 8.447, 18.267], [0.735, 0.24, 24.555], [0.737, 2.678, 24.494], [7.258, 6.253, 16.796], [2.484, 6.631, 24.132], [0.853, 3.628, 13.907], [7.74, 5.484, 24.557], [9.484, -0.093, 22.745], [5.986, -0.088, 22.743], [2.524, 2.517, 16.276], [8.978, 1.036, 19.396], [5.244, 4.62, 18.383], [0.969, 1.517, 20.066], [9.486, 5.162, 22.739], [9.482, 7.884, 22.552], [4.234, 5.485, 24.552], [6.006, 8.423, 20.299], [7.733, 9.298, 23.038], [5.985, 1.388, 24.124], [6.764, 0.734, 17.586], [5.414, 6.585, 17.763], [7.829, 8.866, 20.92], [0.987, 6.765, 20.181], [2.485, 1.388, 24.122], [3.652, 7.4, 18.658], [2.483, 5.164, 22.738], [6.034, 6.437, 19.916], [3.684, 2.029, 19.019], [9.609, 7.882, 20.454], [7.735, 0.239, 24.558], [9.486, 6.63, 24.132], [0.734, 7.925, 24.508], [5.986, 6.633, 24.134], [5.651, 0.053, 19.939], [7.73, 7.924, 24.51], [0.087, 1.026, 17.163], [6.058, 4.215, 13.185], [2.576, -0.033, 15.604], [4.132, 8.899, 20.932], [3.199, 4.139, 12.868], [3.245, 7.426, 12.092], [3.744, 6.08, 13.75], [1.693, 8.545, 13.464], [6.501, 0.266, 12.801], [7.46, 8.511, 14.961], [6.111, 6.427, 14.295], [3.959, 2.004, 14.153], [0.671, 10.258, 11.686], [8.524, 2.101, 17.136], [3.877, 1.269, 15.74], [8.301, -0.022, 16.024], [0.783, 1.445, 15.063], [9.597, 3.622, 18.676], [5.365, 1.217, 18.699], [2.17, 4.208, 18.785], [4.985, 7.93, 16.188], [6.384, 2.6, 19.234], [2.701, 8.094, 16.531], [4.5, 0.024, 17.301]]}, "notes_on_the_results": {"known_limit": "Where our DFT code holds a lanthanide's 4f shell in the core, it uses pslibrary's PAW files with an added f projector. That projector was set by agreement with VASP, so a repeat in VASP isn't wholly independent. "}, "run_times": ["melt and quench of 2 cells with the learned potential PET-MAD, 64 runs (167 atoms): 3,159 to 6,174 s each on 4 vCPUs (AMD EPYC).", "r²SCAN relaxation in our DFT code, 128 runs (167 atoms): 173 to 892 s each on 16 vCPUs (AMD EPYC, Intel Xeon).", "HSE06 single point in our DFT code, 4 runs (167 atoms): 528 to 905 s each on 16 vCPUs (AMD EPYC)."]}